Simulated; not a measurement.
{"step": "SiH4* → SiH3* + H*", "covered_by": "O*, 12 in the cell, or 10.7 a nm²", "face": "Mo(110)", "about": "Part of a network of reactions for the thermal atomic layer deposition of Mo on itself. The slab was cut from the crystal at rev-vdW-DF2's lattice (a = 3.149 Å), and is 6.7 Å thick, with its lowest 50% of atoms held. In rev-vdW-DF2's tests of this slab with Cl, CO and an adatom, a finer k-mesh than the energies' moved an energy of adsorption by up to 0.03 eV (1.5%), a wider cell (where the site was the same) by 0.02 eV (0.8%), and more held layers by 0.02 eV (0.9%), where the percentages are of those energies' mean size. ", "method": "Plane-wave PAW DFT in our DFT code. rev-vdW-DF2 made the structures and vibrations, from starts that learned potentials proposed, and r²SCAN+rVV10, optB88-vdW and RPBE are single points on those structures. optB88-vdW is close kin to rev-vdW-DF2, so their agreement shows little. RPBE has no dispersion, so it binds large fragments too weakly, to the slab and to each other. A star marks what is adsorbed. Energies are electronic, with no zero-point energy unless they say so. PET-MAD ran with D3 dispersion. The slab is Mo64, with its lowest 32 atoms held, in a cell of 1.12 nm² by 25 Å, with a dipole correction. Its k-mesh is 2×2 shifted for structures and 3×3 for energies, which are extrapolated from a Gaussian smearing of 0.2 eV. Each energy had a search for lower electronic states. rev-vdW-DF2's also tested for a magnet, and the other methods have spin only where it found one. In a bond or a structure the slab's atoms are marked (s) and the layer's (l), and z is from the slab's highest atom under the layer alone. Atoms count as bonded within 1.22 times the sum of their covalent radii plus 0.1 Å, and hollows of different stacking aren't told apart. Wavenumbers are with the slab held still, so by the reduced mass the stretch of a bond to one of its atoms is too low, by up to about half where that atom is much the lighter. The layer is held still too, so the stretch of a heavy atom's bond to one of its light atoms can be several times too low. The layer's copies are spectators, and whatever the equation names is added to them. Every structure has that same count, which stay whole on the slab but are arranged anew, and its energy is taken against the layer alone, as its own search arranged it, which needn't be the lowest way. What is added can squeeze the spectators into the rest of a small cell, which can cost more than on a wide face at this coverage. Only a metal atom that is added, bare or in a complex, may bond to spectators, and not if one of its ligands is their like. Any other bond to one counts as another species, and so as another step. Whether such a layer would form, or last at a process's temperature, isn't tested here. Each reactant and product is at its lowest found, in a cell of its own with the whole layer. But SiH4* was sought by landing the free molecule, so a lower form may lie behind a barrier. A path may pass through such a form, and the values still count from the given one.", "the_layer_alone_in_rev-vdW-DF2": {"copies_by_their_bonds": {"O to 3 Mo": 11, "O to 4 Mo": 1}}, "search": "The learned potential PET-MAD began 18 scans and 40 guesses with the bonds half made, tried tops in 48 further arrangements of the spectators, and refined the lowest. DFT tried 3 of its lowest paths, and a lower one may exist. Moves between sites, of the spectators too, are taken to be faster than the step.", "known_errors": ["Against 15 barriers of small molecules on Ru, Rh, Ir and NiAl, derived from measurements (three are those of functionals that match molecular beams, one of them RPBE), the mean absolute error was 0.41 eV (46% of the mean size) in rev-vdW-DF2, 0.50 (55%) in r²SCAN+rVV10, 0.35 (39%) in optB88-vdW and 0.16 (18%) in RPBE. On average rev-vdW-DF2 put the 7 from the gas 0.56 eV (77%) too low, the 5 splittings on the surface 0.29 eV (31%) too low and the 3 recombinations 0.28 eV (22%) too high. In rev-vdW-DF2, 29 differences between them of over 0.2 eV (0.87 on average) were 58% off, and 86% had the right sign. So rev-vdW-DF2 missed our pass mark (0.2 eV and 25%, with differences under 50% off and 85% right in sign). RPBE met it. Trends between faces are barely tested. No measured case had a halogen, a precursor or a large ligand, or was on Mo or a silicide.", "That check is of clean faces. Among spectators only two values were checked, water's binding among O on Ru and CO's barrier to burning among O on Rh (with 0.44 of a layer, against the measured 0.5), and the mean absolute error was 0.18 eV (20% of the mean size) in rev-vdW-DF2, 0.33 (37%) in r²SCAN+rVV10, 0.18 (21%) in optB88-vdW and 0.27 (30%) in RPBE. These are too few for a pass.", "A lower arrangement may exist. A fragment that is no step's reactant has seldom had such a start.", "Of 161 random states and tops on covered faces, a search twice as long from another seed found one lower by over 0.1 eV for 29 (18%), by 1.12 eV at most, and only a higher one for 25. It found one for 1 of the 2 that had none.", "In 14 random cases with no spin in the narrower cells, VASP's r²SCAN+rVV10 gave the saddles' heights over their two ends within 0.008 eV of this program's on average (1.0% of their mean size), and 0.04 eV at worst."], "outcome": "The top is a saddle that was converged on DFT's forces, with a negative curvature along its mode. DFT relaxations from its two sides gave the structures before and after it. Those could stop at 0.05 eV/Å, so either may be a shelf and no true minimum.", "top_above_the_reactants_eV": {"covered": {"rev-vdW-DF2": 0.47, "r²SCAN+rVV10": 0.51, "optB88-vdW": 0.52, "RPBE": 0.7, "range": "0.23 eV, 42% of their mean size (0.05 eV without RPBE)"}, "clean": {"rev-vdW-DF2": 0.0, "r²SCAN+rVV10": 0.0, "optB88-vdW": 0.0, "RPBE": 0.0}}, "top_above_the_free_molecule_eV": {"covered": {"rev-vdW-DF2": -0.22, "r²SCAN+rVV10": -0.28, "optB88-vdW": -0.17, "RPBE": 0.59, "range": "0.87 eV, 276% of their mean size (0.11 eV without RPBE)", "signs": "differ, but only by RPBE's"}, "clean": {"rev-vdW-DF2": -2.45, "r²SCAN+rVV10": -2.78, "optB88-vdW": -2.26, "RPBE": -1.83}}, "top_above_the_products_eV": {"covered": {"rev-vdW-DF2": 1.51, "r²SCAN+rVV10": 1.72, "optB88-vdW": 1.25, "RPBE": 1.47, "range": "0.47 eV, 32% of their mean size (0.47 eV without RPBE)"}, "clean": {"rev-vdW-DF2": 0.37, "r²SCAN+rVV10": 0.4, "optB88-vdW": 0.36, "RPBE": 0.36}}, "reaction_energy_eV": {"covered": {"rev-vdW-DF2": -1.04, "r²SCAN+rVV10": -1.21, "optB88-vdW": -0.74, "RPBE": -0.77, "range": "0.47 eV, 50% of their mean size (0.47 eV without RPBE)", "signs": "agree"}, "clean": {"rev-vdW-DF2": -0.37, "r²SCAN+rVV10": -0.39, "optB88-vdW": -0.36, "RPBE": -0.36}}, "rise_of_the_top_from_the_clean_face_eV": {"rev-vdW-DF2": 2.22, "r²SCAN+rVV10": 2.5, "optB88-vdW": 2.1, "RPBE": 2.42, "range": "0.40 eV, 17% of their mean size (0.40 eV without RPBE)", "signs": "agree"}, "rates": {"about": "By transition-state theory, at kT/h over the highest in free energy of the top and the two sides, with no tunnelling, diffusion or count of equivalent paths. Where two fragments meet, a constant is per site, and is to be multiplied by both coverages. The adsorbate's atoms vibrate harmonically on a rigid slab, with imaginary modes and those under 50 cm⁻¹ raised to that, which understates the entropy of what is loosely bound. They leave out the layer's own vibrations and the entropy of its arrangements.", "°C": [200, 300, 400], "forward": {"rev-vdW-DF2_zero_point_change_to_the_top_eV": -0.04, "rev-vdW-DF2_prefactor_over_the_top_at_300_°C_per_s": "1.2e+12", "log10_rate_constant_per_s": {"rev-vdW-DF2": [7.5, 8.3, 8.9], "r²SCAN+rVV10": [7.1, 8.0, 8.6], "optB88-vdW": [7.0, 7.9, 8.6], "RPBE": [5.1, 6.3, 7.2], "range": [2.4, 2.0, 1.7], "range_without_RPBE": [0.5, 0.4, 0.3]}}, "backward": {"rev-vdW-DF2_zero_point_change_to_the_top_eV": 0.07, "rev-vdW-DF2_prefactor_over_the_top_at_300_°C_per_s": "2.5e+13", "log10_rate_constant_per_s": {"rev-vdW-DF2": [-3.5, -0.5, 1.6], "r²SCAN+rVV10": [-5.7, -2.3, 0.1], "optB88-vdW": [-0.7, 1.8, 3.5], "RPBE": [-3.0, -0.1, 1.9], "range": [5.0, 4.1, 3.4], "range_without_RPBE": [5.0, 4.1, 3.4]}}, "from_the_gas": {"about": "Of an ideal gas that is trapped at every collision, and then either leaves or takes this step, on 15 sites a nm². It assumes a free way to where the path begins, which may be a ready hole in the layer, so the real chance may be orders of magnitude lower.", "collisions_per_site_and_s_at_10_Pa": [14000.0, 13000.0, 12000.0], "log10_chance_per_collision_if_the_way_in_is_free": {"rev-vdW-DF2": [-0.6, -0.9, -1.1], "r²SCAN+rVV10": [-0.3, -0.5, -0.7], "optB88-vdW": [-1.2, -1.4, -1.5], "RPBE": [-9.3, -8.1, -7.2], "range": [9.0, 7.6, 6.5], "range_without_RPBE": [0.9, 0.9, 0.8]}}}, "in_rev-vdW-DF2": {"apart": {"SiH4*": "Si to 1 Mo; H to 1 Mo", "H*": "H to 2 Mo", "SiH3*": "Si to 4 Mo; H to 2 Mo (×2)"}, "along_the_path": {"before": {"eV_against_the_top_on_the_structures_mesh": -0.18, "parting_Si1–H5_Å": 1.56, "bonded": "H to 1 Mo"}, "top": {"eV_against_the_top_on_the_structures_mesh": 0.0, "parting_Si1–H5_Å": 1.98, "bonded": "Si to 1 Mo; H to 2 Mo"}, "after": {"eV_against_the_top_on_the_structures_mesh": -0.23, "parting_Si1–H5_Å": 3.32, "bonded": "Si to 3 Mo; H to 1 Mo; H to 2 Mo"}}, "at_the_top": {"bonds_to_the_slab_Å": {"Si1–Mo(s)": [2.71], "H5–Mo(s)": [1.83, 2.05]}, "own_bonds_Å": {"Si1–H2": 1.49, "Si1–H3": 1.5, "Si1–H4": 1.49}, "bader_charge_e": -0.14, "bader_charges_e": {"Si1": 2.08, "H2": -0.61, "H3": -0.62, "H4": -0.62, "H5": -0.37}, "work_function_eV": {"the_layer_alone": 5.94, "with_it": 5.72}, "wavenumbers_cm-1": "145i 115 140 198 251 473 585 833 869 900 913 1437 2104 2157 2192", "to_the_nearest_spectators_Å": ["H3–O(l) 2.58", "Si1–O(l) 2.86", "H5–O(l) 2.90"], "structure_Å": "Si1 0.00 0.00 2.56; H2 0.60 1.21 3.19; H3 -1.49 0.09 2.70; H4 0.46 -1.25 3.22; H5 1.46 -0.41 1.28; Mo(s) 0.65 0.63 0.00; Mo(s) 1.79 -1.87 -0.12; O(l) -3.47 -0.14 1.04; O(l) -0.88 2.12 0.85; O(l) 3.13 -2.77 1.09"}}, "notes": ["SiH4* is bound differently on the clean face (Si to 3 Mo; H to 1 Mo (×3)), so the two faces' values are of unlike states.", "The clean face's top is no saddle."], "doubts": ["The barrier to getting through the layer from the gas has no estimate here, and may be what limits this step.", "Some of these results are doubtful; see the notes after them."], "notes_on_the_results": {"doubts": ["In rev-vdW-DF2 2 of 6 starts of SiH4* didn't stay as they were. The lowest of those became SiH3* + H*, 0.08 eV below the given state, which may be short-lived.", "On PET-MAD 28 of 56 starts of SiH4* broke up, so it may split where it reaches the slab, as most of those starts put it in a ready hole in the layer. Its state is only the lowest that stayed whole.", "In rev-vdW-DF2 1 of 2 starts of SiH4* on the clean face didn't stay as they were. The lowest of those became SiH3* + H*, 0.32 eV below the given state, which may be short-lived.", "On PET-MAD 29 of 32 starts of SiH4* on the clean face broke up, so it may split as it lands. Its state is only the lowest that stayed whole.", "In rev-vdW-DF2 4 of 5 starts of SiH3* didn't stay as they were. The lowest of those became SiH* + 2 H*, 0.21 eV below the given state, which may be short-lived."]}, "run_times": ["a search for a fragment's layers with the learned potential PET-MAD (89 atoms): 1,288 s on 16 vCPUs (AMD EPYC).", "anneals by molecular dynamics, and relaxations with a learned potential, and not DFT (76 atoms): 125 s on one shared H100.", "relaxations with a learned potential, and not DFT (76 atoms): 2 s on one shared H100.", "rev-vdW-DF2 relaxation of a slab in our DFT code, 5 runs (76 atoms): 40 to 62 s each on 16 vCPUs (AMD EPYC).", "rev-vdW-DF2 single point on a slab in our DFT code, with a search for lower electronic states, 4 runs (76 to 81 atoms): 20 to 328 s each on 16 vCPUs (AMD EPYC).", "a search for a fragment's poses with the learned potential PET-MAD (69 atoms): 153 s on 16 vCPUs (AMD EPYC).", "a search for a step's saddles with the learned potential PET-MAD, 2 runs (69 to 81 atoms): 447 to 1,075 s each on 16 vCPUs (AMD EPYC).", "a search for a fragment's poses among spectators with the learned potential PET-MAD (81 atoms): 327 s on 16 vCPUs (AMD EPYC).", "rev-vdW-DF2 search for a saddle and its ends in our DFT code, with the learned potential PET-MAD choosing the steps (81 atoms): 1,128 s on 16 vCPUs (AMD EPYC).", "r²SCAN+rVV10 single point on a slab in our DFT code, with a search for lower electronic states, 2 runs (76 to 81 atoms): 150 to 185 s each on 16 vCPUs (AMD EPYC).", "optB88-vdW single point on a slab in our DFT code, with a search for lower electronic states, 2 runs (76 to 81 atoms): 53 to 68 s each on 16 vCPUs (AMD EPYC).", "RPBE single point on a slab in our DFT code, with a search for lower electronic states, 2 runs (76 to 81 atoms): 35 to 51 s each on 16 vCPUs (AMD EPYC).", "rev-vdW-DF2 force constants of an adsorbate by finite differences in our DFT code (81 atoms): 358 s on 16 vCPUs (AMD EPYC)."]}